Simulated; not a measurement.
{"formula": "C12H16Cl2CuN8", "space_group": "C2/c", "property": "magnetic ground state among collinear orders", "method": {"name": "r²SCAN+rVV10", "program": "dft", "known_error": "On insulators without a U in our tests, it told rightly whether a magnet has a net moment or is an antiferromagnet in 124 of 135, missed measured ordered moments by 0.4 μB on average, and gave an order to 9 of 22 that really have none. Its competing phases and elements may have used any of our builds. Put on one zero, their energies agreed within 0.13 meV per atom in nine of ten, but about one magnetic run in fifty ended in another state."}, "notes": ["The moments are spins alone, and a site's is that within a sphere whose radius is about 0.4 of its atom's shortest bond.", "A label such as N1 counts that element's sites, in the structure's order.", "This is the lowest state found from 12 collinear starts.", "Without a U, the gap in r²SCAN+rVV10 of a compound with moments on an open d shell can be several times too narrow."], "caution": "Some of these results are doubtful; see the notes after them.", "structure": {"cell": {"a": 13.694, "b": 9.431, "c": 13.807, "beta": 118.3}, "sites": [["Cu", "4c", 0.25, 0.25, 0], ["C", "8f", 0.0322, 0.0076, 0.1395], ["C", "8f", 0.0209, 0.124, 0.8838], ["C", "8f", 0.0524, 0.1064, 0.4029], ["C", "8f", 0.1809, 0.3131, 0.1749], ["C", "8f", 0.2116, 0.2785, 0.2843], ["C", "8f", 0.2042, 0.3202, 0.6857], ["N", "8f", 0.1303, 0.1067, 0.9364], ["N", "8f", 0.1484, 0.0336, 0.4477], ["N", "8f", 0.1882, 0.34, 0.7737], ["N", "8f", 0.2428, 0.2408, 0.1411], ["H", "8f", -0.0118, 0.23, 0.8668], ["H", "8f", 0.0515, 0.221, 0.4041], ["H", "8f", 0.1201, 0.0272, 0.1814], ["H", "8f", 0.1169, 0.3835, 0.1187], ["H", "8f", 0.1752, 0.32, 0.3326], ["H", "8f", 0.1338, 0.4041, 0.7846], ["H", "8f", 0.155, 0.3767, 0.6096], ["H", "8f", 0.2294, 0.065, 0.4888], ["Cl", "8f", 0.0946, 0.4855, 0.9182]], "relaxed_in": "r²SCAN+rVV10", "starting_structure": "a measured one from the Crystallography Open Database"}, "values": {"magnetic_order": "ferromagnetic", "kind_of_order_is_decided_in_this_method": false, "net_moment_μB_per_formula_unit": 1.0, "magnetisation_T": 0.03, "site_moments_μB": {"Cu": 0.67, "N1": 0.05, "N4": 0.06}}, "ground_state": {"method": "r²SCAN+rVV10", "program": "dft", "energy_above_hull_meV_per_atom": 251}, "notes_on_the_results": {"notes": ["The crystal's relaxation moved far from the starting structure.", "Its cell's c ends 6% shorter than in the measured structure from which it began. The calculation leaves out thermal and zero-point expansion.", "The magnetic order is undecided, since the lowest states are too close to rank with confidence. One of them has opposed spins and no net moment, and the values are for another. The spins lie 7.1 Å or more apart and hardly couple, so they would be paramagnetic at all but the lowest temperatures."]}}